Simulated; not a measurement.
{"formula": "Ba3SnP3", "space_group": "P2_1/c", "property": "vacancy", "of": {"defect": "Sn vacancy", "charge": 0}, "method": {"name": "r²SCAN+rVV10 supercell, relaxed in a fixed cell", "program": "dft", "known_error": "In 25 pure metals the vacancy's energy was 0.3 eV from the measured one on average and up to 1.1 eV off, and five vacancies other than O's in compounds with a gap were 0.2 to 1.1 eV too low; no alloy or metallic compound was checked, and of magnetic compounds only two oxides, whose O vacancies were 0.3 and 0.9 eV too high."}, "notes": ["It is in a supercell of 84 atoms that repeats every 12.7 Å.", "In the compound the chemical potential of Sn is at most its element's, and wherever it is lower, the vacancy costs less by as much.", "Only the neutral defect was calculated, though in a crystal with a gap a charged one may cost less.", "The values leave out spin–orbit coupling."], "caution": "Some of these results are doubtful; see the notes after them.", "structure": {"cell": {"a": 8.819, "b": 12.697, "c": 8.625, "beta": 114.23}, "sites": [["Ba", "4e", 0.0001, 0.1648, 0.0088], ["Ba", "4e", 0.2321, 0.5696, 0.2016], ["Ba", "4e", 0.4396, 0.2053, 0.821], ["Sn", "4e", 0.3354, 0.5062, 0.8616], ["P", "4e", 0.1664, 0.1322, 0.433], ["P", "4e", 0.2574, 0.6972, 0.8749], ["P", "4e", 0.3407, 0.0314, 0.0806]], "relaxed_in": "r²SCAN+rVV10", "starting_structure": "a calculated one from the Materials Project"}, "values": {"formation_energy_with_its_atom_put_in_its_element_eV": 2.25, "element_as": "grey Sn (space group Fd-3m)", "change_of_net_moment_muB": 0.0}, "ground_state": {"method": "r²SCAN+rVV10", "program": "dft", "energy_above_hull_meV_per_atom": 0, "magnetic_order": "none"}, "notes_on_the_results": {"notes": ["With no atom moved, it would take 4.19 eV in a run without spin, and perhaps far less with spin.", "Relaxing moves the nearest atoms: 3 P by 0.07 to 1.31 Å inwards; 1 Sn by 0.24 Å inwards. That counts only the distance from the site, and the whole move is up to 2.55 Å. The distances that shorten by 0.4 Å or more, to under 3.6 Å, are 1 Ba–P from 5.51 to 3.17 Å, 1 P–P from 4.33 to 2.20 Å, 1 P–P from 4.12 to 2.27 Å and 1 Ba–P from 5.31 to 3.58 Å.", "The crystal's gap in r²SCAN+rVV10 is 1.03 eV, and the vacancy leaves no level deep in it, and no free electrons or holes.", "A learned potential (PET-OMat) gave DFT its first guess. It also pushed the atoms around this vacancy to look for other minima, and the lowest that it reached in that way led DFT to the form that counts. Such a search can miss a still lower one. Six further starting structures for DFT had a new bond between two of the vacancy's anions, or one anion moved into the empty site. Those gave no clearly lower form. Also relaxed: the same site from a starting structure with an anion in the empty site, 0.13 eV higher (its largest move is P's 2.35 Å and its shortest new contact is P–P at 2.23 Å); the same site from a starting structure with an anion in the empty site, 0.16 eV higher (its largest move is P's 2.59 Å and its shortest new contact is P–P at 2.23 Å); the same site from a starting structure with bonded anions, 0.40 eV higher (its largest move is P's 1.54 Å and its shortest new contact is P–P at 2.23 Å); the same site from a starting structure with bonded anions, 0.58 eV higher; the same site from a starting structure with bonded anions, 0.78 eV higher; the same site from the undistorted crystal, 1.11 eV higher.", "The remaining notes are on the crystal's structure and ground state.", "At its size, the gap in r²SCAN+rVV10 is typically 20 to 40% too narrow, by our tests, and can be under half the real one."]}, "run_times": {"this_property": ["The learned potential PET-OMat, relaxations of a supercell with a vacancy (83 atoms, 1 defect position): 84 s on 16 vCPUs (AMD EPYC).", "r²SCAN+rVV10 relaxation in a fixed cell, 10 runs (4 k-points): from 44 s (84 atoms, 6 steps) to 2.0 min (83 atoms, 13 steps) on 16 vCPUs (AMD EPYC), summing to 15 min.", "r²SCAN+rVV10 single point, 20 runs: from 13 s (28 atoms, 24 k-points) to 87 s (83 atoms, 4 k-points, spin-polarised) on 16 vCPUs (AMD EPYC), summing to 19 min.", "r²SCAN+rVV10 single point (28 atoms, 12 k-points): 21 s on 4 vCPUs (AMD EPYC).", "Together these used 9.5 vCPU-hours.", "Its runs, timed or not, include those on the perfect crystal, but not any shared ones behind its element's energy."]}}